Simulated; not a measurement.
{"formula": "MgCoBO4", "space_group": "Pnma", "property": "effective masses", "method": {"name": "r²SCAN+U without spin–orbit coupling or phonons, as the bare bands' conductivity masses, averaged over each edge's carriers at 300 K", "program": "The DFT code and BoltzTraP2 26.3.1"}, "notes": ["A carrier's mass is the harmonic mean over directions.", "The distance to the next band is the least at one k-point, among the states within 0.1 eV of the edge.", "Values are capped at 50 mₑ. A heavier mass is only rough, and the interpolation's noise can make it far too light.", "Coordinates of k are in the reciprocal axes of the conventional cell.", "The remaining notes are on the crystal's structure and ground state.", "In a compound of low-spin Fe, Co or Ni without moments, the gap in r²SCAN+U can be too wide as well as too narrow."], "caution": "Some of these results are doubtful; see the notes after them.", "values": {"electron_mass_mₑ": 3.2, "electron_masses_by_direction_mₑ": {"along c": 1.6, "along b": 3.3, "along a": "over 50"}, "electron_density_of_states_mass_mₑ": 6.0, "effective_density_of_conduction_states_at_300_K_per_cm3": 3.7e+20, "conduction_bottom_at": "zone-boundary point k = (0.5, 0, 0.5)", "distance_to_the_next_conduction_band_eV": 0.0, "hole_mass_mₑ": 6.3, "hole_masses_by_direction_mₑ": {"along b": 4.2, "along c": 7.5, "along a": 9.5}, "hole_density_of_states_mass_mₑ": 12, "effective_density_of_valence_states_at_300_K_per_cm3": 1e+21, "valence_top_at": "near k = (0, 0, 0.19)", "distance_to_the_next_valence_band_eV": 0.0}, "structure": {"cell": {"a": 9.839, "b": 5.68, "c": 4.321}, "sites": [["Mg", "4c", 0.2264, 0.25, 0.4896], ["Co", "4a", 0, 0, 0], ["B", "4c", 0.4141, 0.25, 0.9152], ["O", "4c", 0.0535, 0.25, 0.7422], ["O", "4c", 0.4174, 0.25, 0.2523], ["O", "8d", 0.15, 0.5398, 0.2777]], "relaxed_in": "r²SCAN+U (U = 2.3 eV on Co)", "starting_structure": "a guess, made by putting other elements into another crystal's structure, and relaxing or resizing it with learned potentials"}, "ground_state": {"method": "r²SCAN+U", "program": "dft", "energy_above_hull_meV_per_atom": 0, "magnetic_order": "none"}, "notes_on_the_results": {"notes": ["Electrons, whose edge lies at the zone-boundary point k = (0.5, 0, 0.5): 1.60 mₑ along c, 3.28 along b and 66 along a, with a harmonic mean of 3.17. Their density-of-states mass, with all bands and valleys, is 6.03 mₑ. Two bands meet at the edge, to within 5 meV.", "HSE06 puts the valence top at zone-boundary point k = (0, 0.5, 0.5), so the holes' masses may differ from these."], "on_the_method": {"known_error": "We have no test on bands as narrow as its electrons' and holes', whose masses depend strongly on the functional and the U, and whose real carriers often hop as small polarons."}}, "run_times": {"this_property": ["r²SCAN+U single point with band energies, 6 runs (28 atoms, 168 k-points): from 9 s (bands at 1 k-point) to 21 s (bands at 320 k-points) on 16 vCPUs, summing to 97 s.", "BoltzTraP2, band interpolation and Boltzmann transport (28 atoms, 10 bands, 467 irreducible k-points): 6 s on 4 vCPUs (AMD EPYC).", "Together these used 26 vCPU-minutes."]}}